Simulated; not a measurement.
{"formula": "Ba6NiPd", "space_group": "P-31c", "property": "surface energy and work function", "of": {"face": "(0 0 0 1)", "termination": "half a plane of Pd, with 3 Ba at 1.90 Å beneath it as cut"}, "method": {"name": "r²SCAN on a slab", "program": "dft", "known_error": "In our r²SCAN tests on four faces of Fe and Ni, work functions were 0.25 to 1.0 eV too low, and Fe's mean surface energy matched measurement; other magnets' are untested."}, "notes": ["The slab was started in the crystal's magnetic order, and no other was tried at the face.", "The surface stress is rough: in our test on one face of a metal, it went from 0.8 to 1.9 N/m with the mesh and the thickness.", "The cut leaves half of one plane on each side, and a face that ends in a whole plane can have very different values.", "The cut breaks 5.7 Ba–Pd (3.20 Å) bonds per nm², for the two new faces together.", "The slab is bare and stoichiometric. A learned potential (PET-OMat) chose its cut, and r²SCAN relaxed it from the crystal's own positions, with its middle held. A reconstruction may have been missed, and no other thickness was tried.", "The remaining notes are on the crystal's structure and ground state.", "r²SCAN can give a metal moments that are too large, or that the real one lacks, and can choose the wrong order."], "values": {"surface_energy_J_per_m2": 0.45, "work_function_eV": 2.75, "tensile_surface_stress_averaged_over_directions_N_per_m": -0.2, "outer_atoms_move_out_from_slab_middle_A": {"Pd": -0.41}}, "structure": {"cell": {"a": 7.812, "c": 14.953}, "sites": [["Ba", "12i", 0.0099, 0.3306, 0.1229], ["Ni", "2b", 0, 0, 0], ["Pd", "2c", "1/3", "2/3", 0.25]], "relaxed_in": "r²SCAN", "starting_structure": "a calculated one from the Alexandria database", "slab": {"atoms": 32, "thickness_A": 15.0, "surface_cell": {"a": 7.81, "b": 13.53, "gamma": 90.0}}}, "ground_state": {"method": "r²SCAN", "program": "dft", "energy_above_hull_meV_per_atom": 38, "magnetic_order": "ferromagnetic"}, "notes_on_the_results": {"notes": ["Another cut of this face gives 0.47 J/m², as the mean of its two sides."]}, "run_times": {"this_property": ["The learned potential PET-OMat, first guess at the structure, which DFT may not use (16 atoms): 10 s on 4 vCPUs (AMD EPYC).", "The learned potential PET-OMat, screening and relaxations of candidate slabs, 3 runs (at most 96 atoms): from 41 s (1 face) to 6.5 min (14 faces) on 16 vCPUs, summing to 8.9 min.", "r²SCAN relaxation in a fixed cell, 11 runs (spin-polarised, cell with vacuum): from 2.1 min (16 atoms, 25 k-points, 4 steps) to 27 min (32 atoms, 15 k-points, 5 steps) on 16 vCPUs, summing to 2.3 h.", "r²SCAN relaxation in a fixed cell (64 atoms, 9 k-points, spin-polarised, cell with vacuum, 18 steps): 19 min on 32 vCPUs (AMD EPYC).", "r²SCAN single point, 19 runs: from 36 s (16 atoms, 245 k-points, spin-polarised) to 42 min (64 atoms, 16 k-points, spin-polarised, cell with vacuum) on 16 vCPUs, summing to 4.3 h.", "Together these used 117 vCPU-hours.", "These runs were for 8 cuts of its faces together."]}}